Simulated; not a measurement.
{"formula": "Sr4Mg", "space_group": "I4/m", "property": "relaxed structure and formation energy", "method": {"name": "r²SCAN", "program": "dft", "known_error": "On alloys and other crystals with few anions or none in our tests, it missed measured formation enthalpies by 0.05 eV per atom and volumes by 1.5% on average. Its competing phases and elements may have used any of our builds. Put on one zero, their energies agreed within 0.13 meV per atom in nine of ten, but about one magnetic run in fifty ended in another state."}, "notes": ["A learned potential took the relaxation's first steps, and DFT finished it. No distortion of lower symmetry was looked for, except any that an order of spins or orbitals brings, so the crystal may be unstable against one.", "The states at the Fermi level are averaged over about 0.1 eV."], "caution": "Some of these results are doubtful; see the notes after them.", "values": {"formation_energy_eV_per_atom": null, "cohesive_energy_eV_per_atom": 1.78, "band_gap_eV": 0.0, "states_at_fermi_level_per_eV_per_atom": 1.06, "unenhanced_sommerfeld_coefficient_mJ_per_K2_per_mol_of_atoms": 2.49, "density_g_per_cm3": 2.53, "volume_Å3_per_atom": 49.18, "magnetic_order": "antiferromagnetic", "kind_of_order_is_decided_in_this_method": true, "net_moment_μB_per_formula_unit": 0.0, "dimensions_of_bonding": 3, "is_polar": false, "nearest_neighbours_Å": {"Sr–Mg": 3.67}, "neighbours": {"Sr": "2 Mg at 3.67 Å (72° apart) and 10 Sr at 4.20 to 4.32 Å [distorted anticuboctahedron]", "Mg": "8 Sr at 3.67 Å [cube]"}, "energy_above_hull_meV_per_atom": null}, "structure": {"cell": {"a": 10.673, "c": 4.318}, "sites": [["Sr", "8h", 0.2323, 0.4233, 0], ["Mg", "2a", 0, 0, 0]], "relaxed_in": "r²SCAN", "before_relaxation": {"source": "a calculated one from the Alexandria database", "space_group": "I4/m", "cell": {"a": 10.547, "c": 4.312}, "sites": [["Sr", "8h", 0.2313, 0.4237, 0], ["Mg", "2a", 0, 0, 0]]}}, "notes_on_the_results": {"notes": ["The energy above the hull has no value, since the competing phases weren't searched for spins that no one atom holds, which could lower them too. Nor were the elements, so the formation energy, which such spins could change by much of its size, has no value either. Another structure of this formula, one from Alexandria in space group I4/mmm, lies 15 meV per atom below the crystal's state without spin.", "The spin density's absolute value adds up to 1.59 μB per formula unit, and the moments within atomic spheres, without their signs, to 0.03. Before it's relaxed, this state lies 8.7 meV per atom below the one without spin. DFT often gives a metal weak moments that the real one lacks, so this one's may not be real.", "In its magnetic order, a distortion strains the crystal by up to 0.3% and shifts atoms by up to 0.01 Å, which is averaged out in the structure that is given."]}, "run_times": {"relaxation_and_ground_state": ["The learned potential PET-MAD, first guess at the structure, which DFT may not use (5 atoms): 13 s on 4 vCPUs (Intel Xeon).", "r²SCAN single point, 9 runs: from 6 s (5 atoms, 160 k-points, light settings) to 67 s (5 atoms, 160 k-points, spin-polarised, light settings) on 4 vCPUs (AMD EPYC), summing to 3.8 min.", "r²SCAN single point (10 atoms, 96 k-points, spin-polarised, light settings): 23 s on 16 vCPUs (AMD EPYC).", "r²SCAN relaxation, 2 runs (5 atoms, 5 steps): 7 s (375 k-points) and 25 s (160 k-points, spin-polarised) on 16 vCPUs (AMD EPYC).", "r²SCAN single point, 13 runs: from 11 s (5 atoms, 96 k-points, light settings) to 6.7 min (5 atoms, 375 k-points, spin-polarised) on 4 vCPUs (Intel Xeon), summing to 21 min.", "r²SCAN relaxation (5 atoms, 375 k-points, spin-polarised, 6 steps): 8.4 min on 4 vCPUs (Intel Xeon).", "r²SCAN single point with band energies (5 atoms, 375 k-points, bands at 270 k-points, spin-polarised): 3.0 min on 4 vCPUs (Intel Xeon).", "Together these used 2.7 vCPU-hours."]}}